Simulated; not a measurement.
{"formula": "Pd3In", "space_group": "Pm-3m", "property": "Raman spectrum", "method": {"name": "harmonic modes at Γ, from force constants by perturbation theory in r²SCAN", "program": "The DFT code, with our own scripts for the modes and their symmetries", "known_error": "In our tests on 8 metals, half of 23 measured Raman lines were met within 2.1%, but three were 13 to 15% off."}, "notes": ["The k-points can move a metal's low modes far: in our tests a denser mesh raised one by half in one metal, and made a large imaginary one real in another.", "The remaining notes are on the crystal's structure and ground state.", "A real form can lie above another if it is made at high pressure or temperature. DFT can also misrank two forms, as r²SCAN puts rutile above anatase, and hcp Co above bcc."], "caution": "The crystal's structure or ground state is in some doubt; see the notes after the results.", "structure": {"cell": {"a": 3.999}, "sites": [["Pd", "3c", 0, 0.5, 0.5], ["In", "1a", 0, 0, 0]], "relaxed_in": "r²SCAN", "starting_structure": "a calculated one from the Materials Project"}, "values": {"lines_allowed_by_symmetry": 0, "strongest_line_cm-1": null, "strongest_line_percent_of_area": null, "strongest_line_efficiency_1e-9_per_cm_per_sr": 0, "total_efficiency_1e-9_per_cm_per_sr": 0, "lines": [], "optical_modes_by_where_symmetry_allows_them": {"infrared": "2T1u", "neither Raman nor infrared": "T2u"}}, "ground_state": {"method": "r²SCAN", "program": "dft", "energy_above_hull_meV_per_atom": 30, "magnetic_order": "none"}, "notes_on_the_results": {"notes": ["There is no first-order Raman line. Weaker scattering by pairs of phonons isn't calculated.", "A separate calculation of its harmonic spectrum, by frozen waves, found no imaginary mode at its own wavevectors.", "The remaining notes are on the crystal's structure and ground state.", "The crystal lies 30 meV per atom above another structure of this formula, one from the Materials Project in space group I4/mmm."]}, "run_times": {"this_property": ["r²SCAN DFPT Γ-point phonons with their ground state (4 atoms, 3,456 k-points): 5.7 min on 16 vCPUs (Intel Xeon)."]}}